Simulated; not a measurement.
{"material": "CuZn(110) on TiO₂(001) (brookite structure)", "family": "metal films on oxides and halides", "design": {"metal": "CuZn(110)", "substrate": "brookite-TiO2(001)"}, "interface": "CuZn(110) on TiO₂(001) (brookite structure)", "metal_structure": "caesium chloride", "model": "A clean film on a clean face, at 0 K. It is strained to a common cell with at least six of its atoms to a layer, and never to a smaller one or a multiple of that, even where the two lattices match, so it usually meets the face at many different sites. The work of adhesion is the work to part them, or twice the metal's surface energy if that is less. The contact angle follows from it by the Young–Dupré equation.", "method": "r²SCAN+rVV10 with PAW at 450 eV, in the DFT code. The learned potential PET-MAD searched for the face's reconstruction and the film's placing, and DFT relaxed the lowest that it found, with the ceramic's lower half held and the film's outer layers rigid. There is no dipole correction. Each material's crystal and surface energy, and an insulator's band edges, were calculated once beforehand, and aren't among this design's timed runs.", "check_against_measurements": {"summary": "The work of adhesion was compared with published wetting, mostly read at second hand (Harding 1970, Ogino 1973, Li 1992, Gladkikh 2015, and others). Nearly all is of liquid drops, whose works were divided by 0.78, the median ratio of the liquids' measured tensions to the calculated surface energies. On 46 pairs, changes were 0.73 J/m² off, against 0.84 for predicting none, but changes of substrate alone were no better than predicting none, and Fe, Co and Ni on silica came out about 1 J/m² too low. So the least change is supported only for a change of metal. A single contact angle, fitted to all pairs, does better, at 0.60. Pairs that reacted in the laboratory were left out, though some are allowed here, such as Ti on MgO. The angle was not scored, and the height and the barrier are unchecked. Three pairs that were found later, on Y₂O₃ and BaTiO₃, were missed by 0.4 to 0.6 J/m², and leave those figures nearly as they are. Only 16 of the listed crystals were compared, so the rest are unchecked, as are films of Sb, Bi and compounds.", "properties": {"work of adhesion": {"bar": "missed, with an error in a change of 0.73 J/m² where at most 0.45 was allowed, and 73% of signs right where 80% were needed", "least_change_taken_as_resolved": "0.8 J/m²"}}, "failed": {"a work of adhesion's change between two substrates": "an error in a change of 0.68 J/m², against a bar of 0.45 and 0.60 for predicting no change"}}, "warnings": ["A barrier below about 1 eV may be no barrier at all, since r²SCAN's Fermi level stops near its own conduction edge, which lies up to 0.8 eV below HSE06's.", "There is no Hubbard U, and no spin unless the metal is a magnet, so electrons that pass to the oxide's cations are poorly described.", "The film is perfectly ordered, and none of its elements is let gather at a face. Its contact angle is only formal."], "caution": "Some of these results are doubtful; see the notes after them.", "work_of_adhesion_J_per_m2": 0.93, "work_to_part_J_per_m2": 0.93, "work_to_part_before_sides_relax_J_per_m2": 1.36, "work_to_part_by_PET_MAD_J_per_m2": 0.81, "given_back_as_sides_relax_J_per_m2": {"film": 0.13, "ceramic": 0.3}, "contact_angle_degrees": 115, "metal_surface_energy_J_per_m2": 1.61, "ceramic_surface_energy_mean_of_both_faces_J_per_m2": 1.31, "first_layer_above_highest_ceramic_atom_angstrom": 1.92, "first_layer_to_nearest_ceramic_atom": {"Cu–O": {"least_angstrom": 1.97, "mean_angstrom": 2.63, "film_atoms": 8, "film_atoms_near_the_least": 3, "near_means_within_angstrom": 0.35}, "Cu–Ti": {"least_angstrom": 2.81, "mean_angstrom": 3.0, "film_atoms": 8, "film_atoms_near_the_least": 7, "near_means_within_angstrom": 0.35}, "Zn–O": {"least_angstrom": 1.98, "mean_angstrom": 2.48, "film_atoms": 8, "film_atoms_near_the_least": 5, "near_means_within_angstrom": 0.35}, "Zn–Ti": {"least_angstrom": 2.8, "mean_angstrom": 3.16, "film_atoms": 8, "film_atoms_near_the_least": 5, "near_means_within_angstrom": 0.35}}, "in_the_top_angstrom_of_a_cell_of_the_bare_face": "4 O and 2 Ti", "area_angstrom2": 93.9, "film_principal_strains": [0.0445, -0.059], "angle_as_laid_between_film_shortest_in_plane_bond_and_face_shortest_repeat_degrees": 0.0, "k_mesh": [5, 2, 1], "electron_barrier_with_HSE06_edges_eV": 0.55, "ceramic_HSE06_gap_on_its_mesh_eV": 3.87, "barrier_range_over_the_middle_atoms_eV": 0.47, "barrier_definition": "The bulk's HSE06 conduction edge, lined up on the electrostatic potential at the slab's middle atoms, less the slab's r²SCAN+rVV10 Fermi level. The range is the span of those atoms' line-ups. That span is between single sites of a thin, relaxed slab, and isn't the mean's error. In 173 test designs the innermost atoms alone moved the mean by at most about 0.25 eV.", "bulk_HSE06_and_r2SCAN_edges_seconds_on_16_CPUs": 169, "crystals": ["TiO₂ is indexed in Pbca, with a = 5.121 Å, b = 9.170 Å, c = 5.443 Å, as DFT relaxed it. It started from the Crystallography Open Database's entry 9009087, which PET-MAD relaxed first.", "CuZn is indexed in Pm-3m, with a = 2.906 Å, as DFT relaxed it. It started from the Crystallography Open Database's entry 9008814, which PET-MAD relaxed first."], "structure_relaxed_by_PET_MAD": {"cell_angstrom": [[5.121, 0.0, 0.0], [0.0, 18.339, 0.0], [0.0, 0.0, 29.363]], "elements": ["O", "O", "O", "O", "O", "O", "O", "O", "Ti", "Ti", "Ti", "Ti", "Ti", "Ti", "Ti", "Ti", "O", "O", "O", "O", "O", "O", "O", "O", "O", "O", "O", "O", "O", "O", "O", "O", "Ti", "Ti", "Ti", "Ti", "Ti", "Ti", "Ti", "Ti", "O", "O", "O", "O", "O", "O", "O", "O", "O", "O", "O", "O", "O", "O", "O", "O", "Ti", "Ti", "Ti", "Ti", "Ti", "Ti", "Ti", "Ti", "O", "O", "O", "O", "O", "O", "O", "O", "O", "O", "O", "O", "O", "O", "O", "O", "Ti", "Ti", "Ti", "Ti", "Ti", "Ti", "Ti", "Ti", "O", "O", "O", "O", "O", "O", "O", "O", "Zn", "Zn", "Zn", "Zn", "Zn", "Zn", "Zn", "Zn", "Cu", "Cu", "Cu", "Cu", "Cu", "Cu", "Cu", "Cu", "Zn", "Zn", "Zn", "Zn", "Zn", "Zn", "Zn", "Zn", "Cu", "Cu", "Cu", "Cu", "Cu", "Cu", "Cu", "Cu", "Zn", "Zn", "Zn", "Zn", "Zn", "Zn", "Zn", "Zn", "Cu", "Cu", "Cu", "Cu", "Cu", "Cu", "Cu", "Cu", "Zn", "Zn", "Zn", "Zn", "Zn", "Zn", "Zn", "Zn", "Cu", "Cu", "Cu", "Cu", "Cu", "Cu", "Cu", "Cu"], "positions_angstrom": [[0.576, 4.658, 5.5], [0.576, 13.828, 5.5], [1.985, 0.072, 5.5], [1.985, 9.242, 5.5], [2.926, 6.68, 5.737], [2.926, 15.849, 5.737], [4.757, 2.095, 5.736], [4.757, 11.265, 5.736], [3.199, 1.218, 6.2], [3.199, 10.387, 6.2], [4.484, 5.803, 6.2], [4.484, 14.973, 6.2], [2.072, 7.882, 6.796], [2.072, 17.052, 6.796], [0.49, 3.297, 6.796], [0.49, 12.467, 6.796], [2.233, 2.518, 7.031], [2.233, 11.688, 7.031], [0.328, 7.103, 7.031], [0.328, 16.273, 7.031], [4.106, 4.498, 7.357], [4.106, 13.668, 7.357], [3.577, 9.082, 7.356], [3.577, 18.252, 7.356], [1.58, 4.518, 8.391], [1.58, 13.688, 8.391], [0.981, 9.103, 8.391], [0.981, 18.272, 8.391], [4.853, 2.433, 8.517], [4.853, 11.602, 8.517], [2.829, 7.018, 8.518], [2.829, 16.188, 8.518], [4.504, 8.009, 8.71], [4.504, 17.179, 8.71], [3.178, 3.425, 8.71], [3.178, 12.594, 8.71], [0.709, 1.182, 9.699], [0.709, 10.352, 9.699], [1.852, 5.767, 9.699], [1.852, 14.937, 9.699], [0.182, 6.699, 9.786], [0.182, 15.868, 9.786], [2.379, 2.114, 9.786], [2.379, 11.284, 9.786], [3.502, 4.675, 9.997], [3.502, 13.845, 9.997], [4.18, 0.09, 9.997], [4.18, 9.26, 9.997], [0.939, 4.657, 11.146], [0.947, 13.856, 11.131], [1.611, 0.099, 11.143], [1.624, 9.252, 11.127], [2.781, 6.694, 11.319], [2.771, 15.89, 11.325], [4.904, 2.125, 11.346], [4.909, 11.299, 11.308], [3.262, 1.175, 11.406], [3.271, 10.332, 11.392], [4.421, 5.748, 11.414], [4.413, 14.93, 11.387], [1.949, 7.996, 12.398], [1.918, 17.174, 12.415], [0.619, 3.422, 12.436], [0.633, 12.587, 12.393], [2.318, 2.44, 12.619], [2.315, 11.613, 12.552], [0.266, 7.013, 12.56], [0.235, 16.207, 12.568], [4.15, 4.489, 12.776], [4.139, 13.652, 12.711], [3.561, 9.056, 12.714], [3.53, 18.242, 12.736], [1.543, 4.468, 13.904], [1.516, 13.638, 13.869], [1.08, 9.03, 13.855], [1.01, 18.236, 13.894], [4.83, 2.463, 14.149], [4.874, 11.618, 14.051], [2.86, 7.018, 14.092], [2.804, 16.212, 14.088], [4.576, 7.883, 14.168], [4.529, 17.057, 14.161], [3.096, 3.281, 14.228], [3.146, 12.483, 14.13], [0.584, 1.176, 15.098], [0.672, 10.369, 15.002], [1.932, 5.802, 15.067], [1.911, 14.945, 15.051], [0.314, 6.686, 15.336], [0.278, 15.876, 15.312], [2.229, 2.103, 15.372], [2.324, 11.261, 15.285], [3.301, 4.578, 15.693], [3.399, 13.804, 15.442], [4.253, 0.011, 15.514], [4.336, 9.208, 15.444], [5.264, 11.42, 17.593], [6.825, 9.012, 17.648], [5.368, 15.889, 17.403], [9.097, 13.602, 17.314], [3.693, 18.101, 17.404], [4.692, 22.772, 17.251], [7.276, 20.484, 17.458], [8.306, 25.242, 17.782], [7.789, 11.293, 17.304], [4.304, 9.104, 17.418], [7.854, 15.823, 17.848], [6.5, 13.65, 17.669], [6.333, 18.218, 17.877], [7.198, 22.998, 17.653], [4.772, 20.387, 17.877], [5.735, 25.072, 17.486], [5.426, 12.619, 19.74], [8.911, 10.371, 19.515], [7.322, 17.14, 19.852], [4.014, 14.781, 19.741], [5.596, 19.447, 19.9], [6.849, 24.205, 19.784], [8.57, 21.817, 19.6], [5.141, 26.461, 19.622], [6.4, 10.413, 19.651], [7.702, 26.559, 19.879], [6.584, 14.813, 19.845], [7.908, 12.594, 19.46], [4.74, 17.12, 19.569], [6.017, 21.867, 19.614], [8.194, 19.398, 19.594], [4.321, 24.108, 19.69], [4.55, 11.481, 21.808], [6.47, 9.189, 21.808], [5.83, 16.066, 21.808], [7.75, 13.774, 21.808], [3.91, 18.359, 21.808], [5.19, 22.943, 21.808], [7.11, 20.651, 21.808], [8.391, 25.236, 21.808], [7.11, 11.481, 21.808], [3.91, 9.189, 21.808], [8.391, 16.066, 21.808], [5.19, 13.774, 21.808], [6.47, 18.358, 21.808], [7.75, 22.943, 21.808], [4.55, 20.651, 21.808], [5.83, 25.236, 21.808], [6.15, 12.628, 23.863], [8.071, 10.335, 23.863], [7.43, 17.212, 23.863], [4.23, 14.92, 23.863], [5.51, 19.505, 23.863], [6.79, 24.09, 23.863], [8.711, 21.797, 23.863], [4.87, 26.382, 23.863], [5.51, 10.335, 23.863], [7.43, 26.382, 23.863], [6.79, 14.92, 23.863], [8.711, 12.628, 23.863], [4.87, 17.212, 23.863], [6.15, 21.797, 23.863], [8.071, 19.505, 23.863], [4.23, 24.09, 23.863]]}, "structure_relaxed_by_DFT": {"cell_angstrom": [[5.121, 0.0, 0.0], [0.0, 18.339, 0.0], [0.0, 0.0, 29.363]], "elements": ["O", "O", "O", "O", "O", "O", "O", "O", "Ti", "Ti", "Ti", "Ti", "Ti", "Ti", "Ti", "Ti", "O", "O", "O", "O", "O", "O", "O", "O", "O", "O", "O", "O", "O", "O", "O", "O", "Ti", "Ti", "Ti", "Ti", "Ti", "Ti", "Ti", "Ti", "O", "O", "O", "O", "O", "O", "O", "O", "O", "O", "O", "O", "O", "O", "O", "O", "Ti", "Ti", "Ti", "Ti", "Ti", "Ti", "Ti", "Ti", "O", "O", "O", "O", "O", "O", "O", "O", "O", "O", "O", "O", "O", "O", "O", "O", "Ti", "Ti", "Ti", "Ti", "Ti", "Ti", "Ti", "Ti", "O", "O", "O", "O", "O", "O", "O", "O", "Zn", "Zn", "Zn", "Zn", "Zn", "Zn", "Zn", "Zn", "Cu", "Cu", "Cu", "Cu", "Cu", "Cu", "Cu", "Cu", "Zn", "Zn", "Zn", "Zn", "Zn", "Zn", "Zn", "Zn", "Cu", "Cu", "Cu", "Cu", "Cu", "Cu", "Cu", "Cu", "Zn", "Zn", "Zn", "Zn", "Zn", "Zn", "Zn", "Zn", "Cu", "Cu", "Cu", "Cu", "Cu", "Cu", "Cu", "Cu", "Zn", "Zn", "Zn", "Zn", "Zn", "Zn", "Zn", "Zn", "Cu", "Cu", "Cu", "Cu", "Cu", "Cu", "Cu", "Cu"], "positions_angstrom": [[0.576, 4.658, 5.5], [0.576, 13.828, 5.5], [1.985, 0.072, 5.5], [1.985, 9.242, 5.5], [2.926, 6.68, 5.737], [2.926, 15.849, 5.737], [4.757, 2.095, 5.736], [4.757, 11.265, 5.736], [3.199, 1.218, 6.2], [3.199, 10.387, 6.2], [4.484, 5.803, 6.2], [4.484, 14.973, 6.2], [2.072, 7.882, 6.796], [2.072, 17.052, 6.796], [0.49, 3.297, 6.796], [0.49, 12.467, 6.796], [2.233, 2.518, 7.031], [2.233, 11.688, 7.031], [0.328, 7.103, 7.031], [0.328, 16.273, 7.031], [4.106, 4.498, 7.357], [4.106, 13.668, 7.357], [3.577, 9.082, 7.356], [3.577, 18.252, 7.356], [1.58, 4.518, 8.391], [1.58, 13.688, 8.391], [0.981, 9.103, 8.391], [0.981, 18.272, 8.391], [4.853, 2.433, 8.517], [4.853, 11.602, 8.517], [2.829, 7.018, 8.518], [2.829, 16.188, 8.518], [4.504, 8.009, 8.71], [4.504, 17.179, 8.71], [3.178, 3.425, 8.71], [3.178, 12.594, 8.71], [0.709, 1.182, 9.699], [0.709, 10.352, 9.699], [1.852, 5.767, 9.699], [1.852, 14.937, 9.699], [0.182, 6.699, 9.786], [0.182, 15.868, 9.786], [2.379, 2.114, 9.786], [2.379, 11.284, 9.786], [3.502, 4.675, 9.997], [3.502, 13.845, 9.997], [4.18, 0.09, 9.997], [4.18, 9.26, 9.997], [0.947, 4.671, 11.13], [0.949, 13.863, 11.109], [1.609, 0.108, 11.123], [1.619, 9.262, 11.11], [2.775, 6.7, 11.307], [2.763, 15.893, 11.31], [4.914, 2.131, 11.329], [4.913, 11.301, 11.294], [3.264, 1.195, 11.428], [3.272, 10.342, 11.412], [4.419, 5.755, 11.433], [4.409, 14.948, 11.409], [1.923, 7.995, 12.401], [1.898, 17.181, 12.415], [0.651, 3.42, 12.436], [0.652, 12.592, 12.39], [2.327, 2.452, 12.563], [2.317, 11.622, 12.514], [0.253, 7.027, 12.518], [0.23, 16.217, 12.528], [4.15, 4.493, 12.757], [4.134, 13.662, 12.697], [3.56, 9.066, 12.704], [3.535, 18.248, 12.721], [1.538, 4.462, 13.894], [1.504, 13.636, 13.843], [1.083, 9.031, 13.838], [1.027, 18.231, 13.872], [4.86, 2.462, 14.11], [4.878, 11.63, 14.025], [2.838, 7.027, 14.07], [2.791, 16.222, 14.066], [4.541, 7.912, 14.163], [4.499, 17.09, 14.163], [3.149, 3.322, 14.23], [3.166, 12.509, 14.131], [0.633, 1.188, 15.079], [0.693, 10.385, 14.983], [1.904, 5.809, 15.065], [1.873, 14.956, 15.032], [0.301, 6.714, 15.293], [0.253, 15.892, 15.279], [2.255, 2.128, 15.343], [2.33, 11.293, 15.259], [3.376, 4.605, 15.604], [3.397, 13.833, 15.417], [4.251, 0.049, 15.481], [4.324, 9.238, 15.421], [5.237, 11.39, 17.535], [6.755, 9.006, 17.588], [5.345, 15.876, 17.379], [9.083, 13.584, 17.295], [3.68, 18.111, 17.378], [4.629, 22.791, 17.266], [7.254, 20.487, 17.444], [8.241, 25.227, 17.722], [7.745, 11.27, 17.28], [4.208, 9.083, 17.377], [7.816, 15.829, 17.774], [6.487, 13.641, 17.606], [6.313, 18.218, 17.797], [7.105, 22.997, 17.626], [4.762, 20.389, 17.817], [5.692, 25.07, 17.45], [5.381, 12.643, 19.65], [8.854, 10.385, 19.454], [7.326, 17.151, 19.774], [3.997, 14.81, 19.644], [5.618, 19.454, 19.826], [6.832, 24.206, 19.74], [8.497, 21.823, 19.493], [5.109, 26.463, 19.549], [6.333, 10.417, 19.602], [7.672, 26.562, 19.805], [6.566, 14.829, 19.777], [7.875, 12.612, 19.418], [4.75, 17.135, 19.52], [5.944, 21.881, 19.574], [8.209, 19.4, 19.538], [4.306, 24.102, 19.595], [4.548, 11.492, 21.729], [6.468, 9.2, 21.729], [5.828, 16.077, 21.729], [7.748, 13.784, 21.729], [3.907, 18.369, 21.729], [5.188, 22.954, 21.729], [7.108, 20.662, 21.729], [8.388, 25.246, 21.729], [7.108, 11.492, 21.729], [3.907, 9.199, 21.729], [8.388, 16.077, 21.729], [5.188, 13.784, 21.729], [6.468, 18.369, 21.729], [7.748, 22.954, 21.729], [4.548, 20.662, 21.729], [5.828, 25.246, 21.729], [6.148, 12.638, 23.784], [8.068, 10.346, 23.784], [7.428, 17.223, 23.784], [4.227, 14.93, 23.784], [5.508, 19.515, 23.784], [6.788, 24.1, 23.784], [8.708, 21.808, 23.784], [4.868, 26.393, 23.784], [5.508, 10.346, 23.784], [7.428, 26.393, 23.784], [6.788, 14.93, 23.784], [8.708, 12.638, 23.784], [4.868, 17.223, 23.784], [6.148, 21.808, 23.784], [8.068, 19.515, 23.784], [4.227, 24.1, 23.784]]}, "notes_on_the_results": {"warnings": ["The first layer's atoms have moved sideways against one another by 0.6 Å in rms, so that layer has turned or rearranged under the rest of the film, and the results are for that structure. In PET-MAD this placing takes 0.81 J/m² to part, against a median of 0.80 for all 16."]}, "run_times": ["search of a film's placings with PET-MAD (160 atoms): 255 s on 16 vCPUs (AMD EPYC).", "r²SCAN+rVV10 relaxation of a slab, 5 runs (64 to 160 atoms): 91 to 1,262 s each on 16 vCPUs (AMD EPYC, Intel Xeon).", "r²SCAN+rVV10 levels of a slab (160 atoms): 203 s on 16 vCPUs (AMD EPYC)."]}